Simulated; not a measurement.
{"formula": "Ni0.5Mn0.5O", "space_group": "Fm-3m", "property": "random alloy", "of": {"alloy": "Ni1-xMnxO", "x": 0.5}, "method": {"name": "r²SCAN+U (U = 1.7 eV on Mn and 2.4 eV on Ni) on a special quasirandom cell of 64 atoms, at 0 K and without the entropy of mixing; the gap is HSE06's without spin–orbit coupling, from that cell's highest filled level to its lowest empty one", "program": "The DFT code, and icet 4.0 for the arrangement", "known_error": "In our tests on 44 magnetic insulators of 3d metals, HSE06 missed the measured gap, mostly an edge of absorption, by 0.7 eV on average, and was usually too wide."}, "notes": ["The gap is that of one small arrangement, whose outermost levels may lie on a few atoms, so it can differ in a larger cell.", "The cell's spins were started in the antiferromagnetic order that was found for MnO. No other start was tried, so a lower state may exist, and a real alloy's spins may be disordered. The mixing energy is taken from each end member's own lowest state, which for NiO is antiferromagnetic.", "r²SCAN+U can choose the wrong magnetic order for an end member, or give one to a crystal that really has none.", "The distances are means over each shared site's 6 nearest atoms.", "The formation energy is relative to Mn's fitted energy, Ni's fitted energy and O₂'s fitted energy."], "caution": "Some of these results are doubtful; see the notes after them.", "structure": {"cell": {"a": 4.311}, "sites": [[{"Ni": 0.5, "Mn": 0.5}, "4a", 0, 0, 0], ["O", "4b", 0.5, 0.5, 0.5]], "relaxed_in": "r²SCAN+U", "starting_structure": "one between the relaxed NiO and MnO, both begun in the structure of NiO, which is a measured one from the Crystallography Open Database"}, "values": {"band_gap_eV": 3.05, "mixing_energy_meV_per_atom": 11.1, "interaction_parameter_eV_per_shared_site": 0.089, "formation_energy_eV_per_atom": -1.591, "net_spin_moment_μB_per_atom": 0.0, "mean_sizes_of_spin_moments_in_atomic_spheres_μB": {"Mn": 4.17, "Ni": 1.66}, "density_g_per_cm3": 6.04, "volume_Å3_per_atom": 10.02, "volume_above_vegards_law_percent": -0.1, "mean_nearest_neighbour_distances_Å": {"Ni–O": 2.13, "Mn–O": 2.19}}, "ground_state": {"method": "r²SCAN+U", "program": "dft", "energy_above_hull_meV_per_atom": 23}, "notes_on_the_results": {"notes": ["Among measured and predicted phases the hull is of Mn3O4 (I4_1/amd), NiO (Fm-3m) and Ni, and lies 12 meV per atom below the end members in this structure, from which the mixing energy is taken.", "The search for the arrangement kept half of the Mn atoms on the sites of each direction of spin, as a random alloy has them on average.", "The structure is the supercell's average, in NiO's symmetry, and the atoms lie up to 0.11 Å from its sites. A learned potential took the relaxation's first steps, and DFT finished it.", "Another structure of this formula, one from the Materials Project in space group P4/mmm, lies 33 meV per atom above the crystal.", "The lowest calculated mixture of competing phases rests on the fitted energy of Ni, with which that metal's compounds are usually off by 0.1 eV for each of its atoms, and seldom by over 0.3. Alloys and other metal-rich compounds of Ni are left out in r²SCAN+U, and one of them might lower the mixture."]}, "run_times": {"this_property": ["r²SCAN+U single point, 10 runs: from 2 s (2 atoms, 8×8×8 k-mesh, light settings) to 7 s (4 atoms, 1,323 k-points, spin-polarised) on 4 vCPUs (Intel Xeon), summing to 35 s.", "r²SCAN+U single point (64 atoms, 72 k-points, spin-polarised): 7.9 min on 16 vCPUs (Intel Xeon).", "r²SCAN+U relaxation, 2 runs (spin-polarised, 5 steps): 7 s (4 atoms, 256 k-points) and 10 s (2 atoms, 8×8×8 k-mesh) on 4 vCPUs (Intel Xeon).", "r²SCAN+U relaxation (64 atoms, 3×3×3 k-mesh, spin-polarised, 4 steps): 97 s on 16 vCPUs (Intel Xeon).", "r²SCAN+U single point with band energies, 2 runs (4 atoms, 1,323 k-points, spin-polarised): 10 s (bands at 35 k-points) and 11 s (bands at 156 k-points) on 4 vCPUs (Intel Xeon).", "r²SCAN+U single point with band energies, 2 runs (64 atoms, 72 k-points, spin-polarised): 9.0 min (bands at 21 k-points) and 29 min (bands at 97 k-points) on 16 vCPUs (Intel Xeon).", "The learned potential PET-OMat, first guess at the structure, which DFT may not use (2 atoms): 5 s on 4 vCPUs (AMD EPYC).", "r²SCAN+U single point, 13 runs (spin-polarised): from 4 s (2 atoms, 9×9×9 k-mesh, light settings) to 12 s (8 atoms, 256 k-points, light settings) on 4 vCPUs (Intel Xeon), summing to 1.7 min.", "r²SCAN+U search for the lowest filling of the orbitals (2 atoms, 5×5×5 k-mesh, spin-polarised, light settings): 3 s on 4 vCPUs (Intel Xeon).", "r²SCAN+U relaxation, 2 runs (spin-polarised): 6 s (2 atoms, 9×9×9 k-mesh, 4 steps) and 8 s (4 atoms, 196 k-points, 6 steps) on 4 vCPUs (Intel Xeon).", "r²SCAN+U single point with band energies, 2 runs (4 atoms, 864 k-points, spin-polarised): 8 s (bands at 18 k-points) and 11 s (bands at 150 k-points) on 4 vCPUs (Intel Xeon).", "The learned potential PET-OMat, relaxations of the shaken end members, with the choice of their supercell (64 atoms): 15 s on 4 vCPUs (AMD EPYC).", "icet and the learned potential PET-OMat, search for a special quasirandom structure, and its relaxation to start DFT from, 2 runs (64 atoms): 20 to 30 s each on 4 vCPUs (AMD EPYC).", "HSE06 single point with band energies (64 atoms, 8 k-points, bands at 3 k-points, spin-polarised): 11 min on 32 vCPUs (Intel Xeon).", "Together these used 19 vCPU-hours.", "Its runs, timed or not, include those on its pure end members."]}}